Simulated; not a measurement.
{"formula": "SnGe2Se6", "space_group": "C2/c", "property": "relaxed structure and formation energy", "method": {"name": "r²SCAN+rVV10", "program": "dft"}, "notes": ["A learned potential took the relaxation's first steps, and DFT finished it. No distortion of lower symmetry was looked for, except any that an order of spins or orbitals brings, so the crystal may be unstable against one.", "The values with spin–orbit coupling rest on a further run, with no atom moved. All the others leave it out.", "The hull is built from a list of measured and predicted phases of these elements, in the same method. Most of those were relaxed by a learned potential and then loosely by DFT, which in a few left the potential's cell as it was.", "A label such as Se1 counts that element's sites, in the structure's order.", "The formation energy is relative to grey Sn, diamond Ge and trigonal Se.", "Our list of phases has no other structure of this formula, so none was compared.", "The gap in r²SCAN+rVV10 is typically 20 to 30% too narrow, by our tests."], "structure": {"cell": {"a": 13.414, "b": 13.425, "c": 6.184, "beta": 114.93}, "sites": [["Sn", "4e", 0, 0.1939, 0.25], ["Ge", "8f", 0.2062, 0.4188, 0.327], ["Se", "8f", 0.1072, 0.0795, 0.608], ["Se", "8f", 0.1263, 0.2763, 0.0908], ["Se", "8f", 0.1415, 0.4266, 0.6256]], "relaxed_in": "r²SCAN+rVV10", "before_relaxation": {"source": "a calculated one from the Alexandria database", "space_group": "C2/c", "cell": {"a": 13.647, "b": 13.886, "c": 6.355, "beta": 114.66}, "sites": [["Sn", "4e", 0, 0.1987, 0.25], ["Ge", "8f", 0.2104, 0.4201, 0.3387], ["Se", "8f", 0.1034, 0.0823, 0.5957], ["Se", "8f", 0.127, 0.2825, 0.1001], ["Se", "8f", 0.148, 0.4287, 0.6376]]}}, "values": {"formation_energy_eV_per_atom": -0.289, "energy_above_hull_meV_per_atom": 59, "cohesive_energy_eV_per_atom": 3.38, "band_gap_eV": 1.51, "gap_is_direct": true, "least_direct_gap_eV": 1.51, "density_g_per_cm3": 4.85, "volume_Å3_per_atom": 28.05, "magnetic_order": "none", "formation_energy_with_spin_orbit_eV_per_atom": -0.288, "band_gap_with_spin_orbit_eV": 1.43, "least_direct_gap_with_spin_orbit_eV": 1.43, "dimensions_of_bonding": 3, "is_polar": false, "nearest_neighbours_Å": {"Ge–Se": 2.35, "Sn–Se": 2.54}, "neighbours": {"Sn": "4 Se (2 at 2.54 and 2 at 2.58 Å) [SnSe₄ tetrahedron, angles 99 to 128°]", "Ge": "4 Se at 2.35 to 2.39 Å [GeSe₄ tetrahedron, angles 101 to 126°]", "Se1": "1 Ge at 2.36 Å and 1 Sn at 2.58 Å (Ge–Se–Sn 108°)", "Se2": "1 Ge at 2.37 Å and 1 Sn at 2.54 Å (Ge–Se–Sn 108°)", "Se3": "2 Ge at 2.35 and 2.39 Å (106° apart)"}, "shortest_distances_of_other_pairs_Å": {"Ge–Ge": 3.78, "Sn–Ge": 3.99}, "lowest_mixture_of_other_formulas": [{"formula": "GeSe2", "space_group": "I-42d", "share_of_atoms": 0.667, "formation_energy_eV_per_atom": -0.301, "structure_is_from": "the Materials Project"}, {"formula": "SnSe2", "space_group": "P-3m1", "share_of_atoms": 0.333, "formation_energy_eV_per_atom": -0.443, "structure_is_from": "the Materials Project"}], "energy_above_that_mixture_meV_per_atom": 59}, "notes_on_the_results": {"notes": ["Through its 4 Se, Sn shares corners with 4 Ge. Through its 4 Se, Ge shares corners with 2 Sn and 2 Ge (Ge–Se–Ge 106°).", "No moments survive from a start with parallel spins.", "The band gap is direct, at Γ."], "on_the_method": {"known_error": "On compounds with a large volume per atom in our tests, it missed measured formation enthalpies by 0.06 eV per atom and volumes by 1.7% on average. Its competing phases and elements may have used any of our builds. Put on one zero, their energies agreed within 0.13 meV per atom in nine of ten, but about one magnetic run in fifty ended in another state."}}, "run_times": {"relaxation_and_ground_state": ["The learned potential PET-MAD, first guess at the structure, which DFT may not use (18 atoms): 17 s on 4 vCPUs (Intel Xeon).", "r²SCAN+rVV10 single point, 2 runs (18 atoms): 13 s (24 k-points, spin-polarised) and 14 s (81 k-points) on 16 vCPUs (AMD EPYC).", "r²SCAN+rVV10 single point (18 atoms, 18 k-points): 15 s on 4 vCPUs (AMD EPYC).", "r²SCAN+rVV10 relaxation (18 atoms, 24 k-points, 7 steps): 16 s on 16 vCPUs (AMD EPYC).", "r²SCAN+rVV10 single point with band energies, 2 runs (18 atoms, 24 k-points): 12 s (bands at 16 k-points) and 23 s (bands at 70 k-points) on 16 vCPUs (AMD EPYC).", "r²SCAN+rVV10+SOC single point with band energies (18 atoms, 18 k-points, bands at 10 k-points): 15 s on 16 vCPUs (AMD EPYC).", "Together these used 27 vCPU-minutes."]}}